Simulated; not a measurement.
{"formula": "BaMnF5", "space_group": "P2_12_12_1", "property": "lattice thermal conductivity", "of": {"temperature_K": 600}, "method": {"name": "the phonons' Boltzmann equation with three-phonon, four-phonon and isotope scattering but none by spins, and wave-like tunnelling between branches, on forces from r²SCAN+U", "program": "The DFT code, phono3py 4.13 and FourPhonon 1.3, with our own scripts for the force constants", "known_error": "In our tests near 300 K, some in PBEsol, crystals that were too anharmonic for this method or had imaginary modes came out at 0.3 to 4 times the measured value."}, "notes": ["The forces are those of the ferromagnetic state that was calculated, at 0 K. Heat that the spins carry is left out, and so is their scattering of phonons. That scattering would lower the lattice's part, above all where the spins are disordered. In our test at 300 K, MnF₂, MnO and MnTe, and NiO and Fe₂O₃ with a U, came out at 0.7 to 1.4 times their measured conductivities, but Cr₂O₃ at 3.4 times.", "Wavevectors q are in the reciprocal axes of the conventional cell.", "The remaining notes are on the crystal's structure and ground state.", "In our tests on five chlorides and bromides, the gap in r²SCAN with a U was up to 1.5 eV too narrow. We have tested no fluoride, whose gap may be several eV too narrow.", "r²SCAN+U can choose the wrong magnetic order, or give one to a crystal that really has none."], "caution": "Some of these results are doubtful; see the notes after them.", "values": {"conductivity_W_per_m_K": null}, "structure": {"cell": {"a": 4.836, "b": 5.82, "c": 14.148}, "sites": [["Ba", "4a", 0.2362, 0.1301, 0.1617], ["Mn", "4a", 0.1568, 0.114, 0.4159], ["F", "4a", -0.0012, 0.8857, 0.4874], ["F", "4a", 0.0533, 0.8755, 0.003], ["F", "4a", 0.1463, 0.615, 0.1651], ["F", "4a", 0.1942, 0.1293, 0.8226], ["F", "4a", 0.2047, 0.6465, 0.8416]], "relaxed_in": "r²SCAN+U (U = 1.7 eV on Mn)", "starting_structure": "a measured one from the Crystallography Open Database"}, "ground_state": {"method": "r²SCAN+U", "program": "dft", "energy_above_hull_meV_per_atom": 0, "magnetic_order": "ferromagnetic", "kind_of_order_is_decided_in_this_method": false}, "notes_on_the_results": {"notes": ["The conductivity isn't settled, since at 600 K the calculated widths of its phonons are on average 11.4% of their frequencies, and we trust this perturbation theory only up to 8%. The fitted force constants give no imaginary phonon.", "The solution itself came to 0.75 W/(m K), as a mean over directions. That and the figures below may be far off, and count as no values. In our tests, crystals that were too anharmonic mostly came out at 0.4 to 0.9 times their measured conductivities, but CuI at 4 times. The force constants were fitted to the forces in 70 randomly displaced supercells, with Born charges found by perturbation theory with PBEsol+U, on the crystal as relaxed in that, with a U of 3.9 eV on Mn.", "By direction, the solution came to 0.68 W/(m K) along a, 0.75 along b and 0.83 along c.", "The heat capacity is 2.79 MJ/(m³ K). In displacements as large as classical thermal motion's, the cubic forces are 28% of the harmonic ones. The strongest bonds set that figure, which says little of a loosely held atom. Over all the modes, most of which carry little heat, the phonons' widths are on average 11.4% of their frequencies. Four-phonon collisions make 23% of the scattering of those that carry the heat.", "Half of the heat is carried by phonons below 43 cm⁻¹, and nine tenths below 167, in a spectrum that reaches 647 and whose widest gap runs from 417 to 509. Half is carried by free paths of over 2.6 nm, in modes that hold 0.76% of the heat capacity. Half is carried by phonons that are faster than 1.9 km/s, and half by those that live longer than 1.4 ps. These medians follow whichever modes still carry the heat, so more scattering can raise them.", "By frequency, in steps of 50 cm⁻¹ from zero, the shares of the heat are 63, 22, 4, 1, 2, 2 and 1%, with 5% above 350. By branch, counted from the lowest at each wavevector, the first 6 carry 23, 22, 10, 5, 14 and 2%, and the other 78 together 24%.", "These are the 8 modes with the largest shares of the heat on this mesh of 189 wavevectors, each with its number of equivalent wavevectors, its frequency, speed and lifetime, and their joint share: branch 2 at q = (0, 0, 1/3), ×2, 18 cm⁻¹, 2.3 km/s, 10 ps, 4.0%; branch 1 at q = (0, 1/7, 0), ×2, 19 cm⁻¹, 2.3 km/s, 9.6 ps, 3.8%; branch 5 at q = (0, 1/7, 1/3), ×4, 48 cm⁻¹, 3.9 km/s, 1.8 ps, 3.4%; branch 5 at q = (1/9, 0, 1/3), ×4, 43 cm⁻¹, 3.8 km/s, 1.9 ps, 3.2%; branch 5 at q = (0, 0, 1/3), ×2, 39 cm⁻¹, 3.6 km/s, 2.8 ps, 2.7%; branch 2 at q = (1/9, 1/7, 0), ×4, 23 cm⁻¹, 2.0 km/s, 5.0 ps, 2.5%; branch 2 at q = (1/9, 0, 1/3), ×4, 28 cm⁻¹, 2.4 km/s, 3.3 ps, 2.3%; branch 3 at q = (0, 1/7, 0), ×2, 30 cm⁻¹, 3.5 km/s, 2.4 ps, 2.3%. The modes nearest Γ also stand for the longer waves that the mesh misses, so their shares, and those of the lowest frequencies, depend on the mesh. The four-phonon rates are sampled at random, so the lifetime and share of a mode that is scattered mostly that way can be far off.", "It would be 13% higher without four-phonon scattering, the same with one isotope of each element, and the same by relaxation times, which treat every collision as resisting the flow. Tunnelling between modes gives 61% of it, or 0.46 W/(m K), which is left out of the shares of the heat above. Our own correction for the longest sound waves, which phono3py's mesh samples poorly, gives 6% of the conductivity. In grains of 100 nm, whose walls scatter every phonon, it is 0.73 W/(m K), or 97% as much. That includes 0.46 W/(m K) of tunnelling, which was calculated again with the walls' scattering added to the modes' widths. Of the heat in those grains, tunnelling aside, half is carried below 44 cm⁻¹ and nine tenths below 203, and the lowest three branches carry 54%. With tunnelling, the conductivity within such a grain is 0.67 W/(m K) along a, 0.73 along b and 0.80 along c. Tunnelling isn't calculated again for the mean values without four-phonon scattering and with one isotope of each element, but is held at 0.46 W/(m K).", "By the fitted force constants, the lowest optical mode at Γ is 33 cm⁻¹, moving the atoms mostly along a, with 42% of its kinetic energy on Ba, 36% on F and 23% on Mn; and the lowest mode of the waves that double the cell, at q = (0, 0, 1/2), is 21 cm⁻¹, moving the atoms mostly along a, with 48% of its kinetic energy on Ba, 33% on F and 20% on Mn. Under 40 cm⁻¹ the fit can be off by tens of cm⁻¹, and can hide a weak instability. A mode can be low because its atoms are heavy, so these shares needn't show which atom is held most loosely.", "At 600 K its phonons are strongly damped. Heat then also shifts their frequencies, which is left out, and can change the value by a third or more.", "A separate calculation of its harmonic spectrum, by frozen waves, found no imaginary mode at its own wavevectors.", "The remaining notes are on the crystal's structure and ground state.", "The magnetic order is undecided, since the lowest states are too close to rank with confidence.", "The gap depends on the order: in r²SCAN+U and on the same k-points, another state, with opposed spins and no net moment, has a gap that is 0.11 eV wider."]}, "run_times": {"this_property": ["Drawing of randomly displaced supercells: 3 s on 4 vCPUs (Intel Xeon).", "r²SCAN+U single point, 74 runs (spin-polarised): from 36 s (84 atoms, 8 k-points) to 4.9 min (140 atoms, 16 k-points) on 16 vCPUs, summing to 2.2 h.", "PBEsol+U single point, 2 runs (28 atoms, 24 k-points, spin-polarised): 37 s each on 4 vCPUs (AMD EPYC).", "PBEsol+U single point (28 atoms, 100 k-points, spin-polarised): 36 s on 16 vCPUs (AMD EPYC).", "PBEsol+U search for the lowest filling of the orbitals (28 atoms, 9 k-points, spin-polarised, light settings): 25 s on 4 vCPUs (AMD EPYC).", "PBEsol+U relaxation (28 atoms, 24 k-points, spin-polarised, 7 steps): 34 s on 16 vCPUs (AMD EPYC).", "PBEsol+U single point with band energies, 2 runs (28 atoms, 100 k-points, spin-polarised): 43 s (bands at 11 k-points) and 63 s (bands at 49 k-points) on 16 vCPUs (AMD EPYC).", "PBEsol+U DFPT permittivity and Born charges with their ground state (28 atoms, 40 k-points, 160-point k-mesh for the field's response in a reduced basis, spin-polarised): 8.0 min on 16 vCPUs (AMD EPYC).", "phono3py and FourPhonon, phonon Boltzmann transport with three-phonon scattering and randomly sampled four-phonon processes, after a fit of force constants to given forces (28 atoms, 189 three-phonon q-points): 7.6 min on 16 vCPUs (Intel Xeon).", "Together these used 41 vCPU-hours."]}}